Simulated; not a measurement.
{"formula": "MgZnSe2", "space_group": "I-42d", "property": "core-level binding energy in X-ray photoemission", "of": {"line": "Zn 2p3/2"}, "method": {"name": "HSE06 without the valence electrons' spin–orbit coupling, with a core electron taken out of one atom in a supercell of 64 atoms, and the valence electrons relaxed (ΔSCF)", "program": "dft", "known_error": "In our tests without moments, this calculation in HSE06 put 15 measured lines of elements past Ti too low by 0.4 to 2.8 eV, so only differences between one element's crystals should be set against measurements."}, "notes": ["The hole leaves the supercell charged. The DFT code adds 0.35 eV for its periodic images, with the electrons' permittivity of 5.2 that it gives in r²SCAN.", "Counted from the valence band's top, an energy tells as much of that top as of the atom's charge, and a spectrum that is counted from the Fermi level would lie higher.", "The energies are the calculation's own, with no measured line to set their scale. In the supercell, the DFT code's search for a lower state of the electrons was off. Satellites, vibrations and surfaces are left out.", "The remaining notes are on the crystal's structure and ground state.", "The gap in r²SCAN+rVV10 is typically 20 to 30% too narrow, by our tests."], "structure": {"cell": {"a": 5.8, "c": 11.514}, "sites": [["Mg", "4a", 0, 0, 0], ["Zn", "4b", 0, 0, 0.5], ["Se", "8d", 0.2657, 0.25, 0.125]], "relaxed_in": "r²SCAN+rVV10", "starting_structure": "a calculated one from the Alexandria database"}, "values": {"binding_energy_from_the_valence_band_top_eV": 1017.91, "counted_from": "the valence band's top"}, "ground_state": {"method": "r²SCAN+rVV10", "program": "dft", "energy_above_hull_meV_per_atom": 25, "magnetic_order": "none"}, "notes_on_the_results": {"notes": ["The same calculation in plain r²SCAN gives 1023.55 eV. Part of that difference is the core's own, and alike in all of the element's crystals."]}, "run_times": {"this_property": ["HSE06 single point (8 atoms, 32 k-points): 13 s on 16 vCPUs (AMD EPYC).", "r²SCAN DFPT permittivity and Born charges with their ground state (8 atoms, 5×5×5 k-mesh, further k-points of its own for the field's response): 21 s on 16 vCPUs (AMD EPYC).", "pydefect, image-charge correction: 3 s on 4 vCPUs (AMD EPYC).", "HSE06 ΔSCF core-level binding energy from a ground state and a spin-polarised core-hole run (64 atoms, 4 k-points): 33 min on 32 vCPUs (Intel Xeon).", "r²SCAN+rVV10 single point (8 atoms, 32 k-points): 8 s on 4 vCPUs (AMD EPYC).", "r²SCAN single point (8 atoms, 32 k-points): 9 s on 4 vCPUs (AMD EPYC).", "r²SCAN ΔSCF core-level binding energy from a ground state and a spin-polarised core-hole run (64 atoms, 4 k-points): 92 s on 16 vCPUs (AMD EPYC).", "Together these used 18 vCPU-hours."]}}